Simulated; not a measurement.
{"formula": "Ba2FeTiO6", "space_group": "P3m1", "property": "orbital make-up of the electronic states", "method": {"name": "r²SCAN+U (U = 2.5 eV on Fe and 1.4 eV on Ti), with Löwdin's projections of the states", "program": "our DFT code", "known_error": "In our tests on eleven compounds of Cr to Ni, VASP's U, which acts on other orbitals than our DFT code's, gave the d states 1 to 9 points more of the valence edge, in one made the lowest empty state another band's, and moved the d states' centre up by up to 0.4 eV and the anion's p down by up to 0.6 in the five where those were compared, while another choice of orbitals often changes a share by 10 to 60% of itself."}, "notes": ["Our DFT code projects the states on free atoms' orbitals, made orthogonal by Löwdin's method, and our own script averages over energy, so counts and shares are approximate.", "A shell's centre is the mean energy of the middle 80% of its filled states, over all its element's atoms, and its marks are the means around their 10% and 90% points. Its count includes its share of the bonds, so a formally empty shell has one too.", "What a shell has below the lowest energy that is counted, as in the 2s bands of N, O and F, is left out, so its count can be short.", "Energies are from the Fermi level, and states are counted down to −12 eV, or −17 for Ba 5p. A shell may have gaps between its marks, so its centre is a mean and needn't be a level. Weight in a distant band can pull a mark far out, and the centre too.", "The U lowers the filled states of the shell that it acts on and raises the empty ones, so these figures depend on its size.", "Densities of states are of both spins, and are converged to about 5%, except beside narrow peaks and in dips. Those at the Fermi level are averaged over about 0.1 eV, so beside a steep edge they take in its tail.", "The rest of the states lies in shells that aren't named, such as most elements' outer s, or in no orbital, as between the atoms. Most metals' empty p shells aren't projected on, so their neighbours' counts and shares take in part of that weight.", "The empty d shell of Ba is projected on for the shares, and not for the counts.", "The d shell of Ba is wide enough to take in part of the neighbours' states, so its weight at the Fermi level can be too high.", "These states are calculated without spin–orbit coupling, which would split Ba 5p.", "The remaining notes are on the crystal's structure and ground state.", "r²SCAN+U can choose the wrong magnetic order, or give one to a crystal that really has none."], "caution": "The crystal's structure or ground state is in some doubt; see the notes after the results.", "structure": {"cell": {"a": 5.695, "c": 14.006}, "sites": [["Ba", "1a", 0, 0, 0], ["Ba", "1a", 0, 0, 0.3182], ["Ba", "1b", "1/3", "2/3", 0.4997], ["Ba", "1b", "1/3", "2/3", 0.8108], ["Ba", "1c", "2/3", "1/3", 0.1604], ["Ba", "1c", "2/3", "1/3", 0.6538], ["Fe", "1a", 0, 0, 0.566], ["Fe", "1a", 0, 0, 0.7563], ["Fe", "1b", "1/3", "2/3", 0.2533], ["Ti", "1b", "1/3", "2/3", 0.0597], ["Ti", "1c", "2/3", "1/3", 0.4054], ["Ti", "1c", "2/3", "1/3", 0.9037], ["O", "3d", 0.1477, 0.8523, 0.6517], ["O", "3d", 0.1838, 0.8162, 0.1626], ["O", "3d", 0.4998, 0.5002, 0.9919], ["O", "3d", 0.5032, 0.4968, 0.3317], ["O", "3d", 0.8293, 0.1707, 0.83], ["O", "3d", 0.8374, 0.1626, 0.4924]], "relaxed_in": "r²SCAN+U (U = 2.5 eV on Fe and 1.4 eV on Ti)", "starting_structure": "a calculated one from the Materials Project"}, "values": {"filled_shells": {"Ba 5p": {"electrons_per_atom": 5.9, "centre_eV": -10.9, "lower_mark_eV": -11.4, "upper_mark_eV": -9.3}, "Fe 3d": {"electrons_per_atom": 5.7, "centre_eV": -5.99, "lower_mark_eV": -7.0, "upper_mark_eV": -2.4}, "Ti 3d": {"electrons_per_atom": 2.0, "centre_eV": -3.57, "lower_mark_eV": -5.1, "upper_mark_eV": -2.0}, "O 2p": {"electrons_per_atom": 5.1, "centre_eV": -2.64, "lower_mark_eV": -4.9, "upper_mark_eV": -1.1}}, "states_at_the_fermi_level_per_eV_per_atom": 0.17, "mean_states_per_eV_per_atom_in_ranges_from_the_fermi_level": {"−1.5 to 0 eV": 0.53, "−0.3 to 0 eV": 0.11, "0 to 0.3 eV": 0.11, "0 to 1.5 eV": 0.1}, "shares_at_the_fermi_level_percent": {"O 2p": 75, "Fe 3d": 16, "Ti 3d": 3, "Ba 5d": 2, "the rest": 4}, "states_at_the_fermi_level_per_eV_per_atom_of_its_element": {"Ba 5d": 0.02, "Fe 3d": 0.27, "Ti 3d": 0.051, "O 2p": 0.21}}, "ground_state": {"method": "r²SCAN+U", "program": "our DFT code", "energy_above_hull_meV_per_atom": 32, "magnetic_order": "ferrimagnetic"}, "notes_on_the_results": {"notes": ["Within 1.5 eV of the Fermi level the density of states, per eV and atom and averaged over about 0.1 eV, is highest (1.19) at −1.25 eV. It stays above half of that from −2.12 to −0.88 eV, which reaches beyond those 1.5 eV. Unaveraged, it is under 0.002, as in a gap or a very light band, from about +0.10 to +0.55 eV.", "The remaining notes are on the crystal's structure and ground state.", "The crystal lies 32 meV per atom above another structure of this formula, one from our own calculations in space group R3m.", "The Fe ions lie on a symmetry axis and, by a rough count from the net moment, may have their d level partly filled, and no run started from a Jahn–Teller distortion that alternates from ion to ion. So r²SCAN+U could have missed a gap that needs such a distortion, or an order of the orbitals or charges.", "The electrons with a U may settle in several states, and this is the lowest that a search found in this cell.", "The ground state's Fermi level lies about 0.1 eV below a gap of about 0.5 eV, with 1 hole between them for every 30 atoms.", "The crystal comes out as a metal with its U, which suits insulators: a U favours moments, and an order of charges or orbitals that would open a gap can be missed."]}, "run_times": {"this_property": ["Our DFT code, r²SCAN+U single point with density of states, 2 runs (30 atoms, 147 k-points, 845-point k-mesh for the density of states, spin-polarised): 4.0 to 4.1 min each on 16 vCPUs (AMD EPYC).", "Of these, the runs added for the analysis of the shells (methods run: r²SCAN+U) used 65 vCPU-minutes.", "Of these, the runs added for the analysis of the Fermi level (methods run: r²SCAN+U) used 65 vCPU-minutes.", "A calculation may also rest on runs that weren't added for it."]}}